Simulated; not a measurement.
{"material": "AlN with O on 6.25% of the anion sites and compensating vacancies on 2.08% of the cation sites, as a (0001) film at 0% biaxial strain", "series": ["AlN with 3 O on anion sites and 1 cation vacancy, in a cell of 48 formula units, as a film: the strain changes"], "method": "Plane-wave PAW DFT in our DFT code, with static nuclei, in a neutral periodic cell of 48 formula units, Al47N45O3. Structures were searched with the learned potential PET-MAD, which also proposed the steps, and relaxed on r²SCAN+rVV10's forces at the k-point (¼, ¼, ¼). Values in r²SCAN, PBEsol and LDA are each relaxed again in that functional, on its own lattice, and HSE06's are single points on the r²SCAN+rVV10 structures. Energies, gaps and charges are taken on four k-points that include Γ, after a search for lower electronic states, which also tries spin in the main method, and in the others if the gap is narrow. A gap is between the last filled and the first empty level there, a defect's included. The smooth cutoff is centred at 570 eV, or 510 eV in HSE06. The film is a bulk cell with no surfaces, whose plane is held at this strain from the same composition's stress-free wurtzite phase (positive is tensile). Its height is free. Coordinations are Hoppe's effective ones, with their weighted bond lengths. The dopants' and vacancies' sites aren't searched again in the reversed state, so it can differ in energy. Uniform reversal is a climbing elastic band on which the columns of atoms along c are held in step. The atoms are otherwise free. A barrier is its top over the starting state. That top wasn't tested for a second unstable direction, so a lower way may lie beside it. The polarisation is half the charge that a reversal moves along c, by Berry phases. Those phases, and the images' and the reversed state's energies, are at (¼, ¼, ¼). The steepest slope is the field along c at which the band's own path would run downhill throughout. Nothing is relaxed in a field, so it only estimates the intrinsic coercive field. Real films switch by nuclei and moving walls, at lower fields. The free path holds no atoms, and its barrier depends on the cell's size. It was searched with PET-MAD, on which its way between the saddles rests. The other methods have only the saddle that is highest in the main one.", "known_errors": ["The checks against measurements give mean differences, for r²SCAN+rVV10 unless another method is named. Our marks were set beforehand. A value's is in brackets, and changes between compositions or stresses have to be within 50% of their size, with 80% going the right way.", "The polarisation, against the remanent one of AlScN, AlBN, AlYN, AlGdN, GaScN and ZnMgO films: 7% off on 15 values (mark 10%); the changes are 37% off; 6 of 6 go the right way. This met our marks.", "The steepest slope of a uniform reversal's energy against its polarisation, in stress-free cells, against alloy films' coercive fields: 4.0 times as large on 9 values (mark 50%). This missed our marks. In clamped AlScN it's 6 times. Films switch by nuclei and moving walls.", "That slope's relative changes, against those of coercive fields: the changes are 39% off; 12 of 14 go the right way. This met our marks.", "Barriers have no measured values. Other dopants weren't checked, nor the effects of vacancies.", "VASP's r²SCAN+rVV10 differs by 1% on 6 barriers (of 228 meV per formula unit on average).", "In undoped crystals, on 24 barriers (of 409 meV per formula unit on average), the differences from the RPA are 3% for r²SCAN+rVV10, 4% for r²SCAN, 8% for PBEsol, 4% for LDA and 2% for HSE06.", "The free path is searched twice, the second time harder, and the lower sound one is kept. ", "Our DFT code warns that the Berry phases' mesh is coarse, but 2×2×4 k-points changed 7 polarisations by 0.2% at most.", "Another quasi-random arrangement of the dopants changed 12 uniform barriers by 4% on average, and 19 meV per formula unit at most."], "starting_state": {"r²SCAN+rVV10": {"a_A": 3.104, "c_A": 4.962, "c_over_a": 1.599, "mean_u": 0.3824, "least_and_most_buckling_of_a_column_A": [0.43, 0.61], "volume_per_cation_site_A3": 20.7, "by_element": {"Al": {"coordination": 4.0, "bond_A": 1.882, "bader_charge_e": 2.5}, "N": {"coordination": 4.0, "bond_A": 1.886, "bader_charge_e": -2.5}, "O": {"coordination": 3.0, "bond_A": 1.818, "bader_charge_e": -1.75}}, "mean_stress_in_the_plane_GPa": -0.1}, "gap_eV": {"r²SCAN+rVV10": 3.89, "HSE06": 4.64}}, "uniform_reversal": {"by the layered hexagonal structure": {"motion": "Each buckled layer flattens, and buckles the other way.", "barrier_meV_per_formula_unit": {"r²SCAN+rVV10": 404.2, "r²SCAN": 409.4, "PBEsol": 365.5, "LDA": 372.4, "HSE06": 402.0}, "polarisation_uC_per_cm2": {"r²SCAN+rVV10": 130.8, "r²SCAN": 130.5, "PBEsol": 129.5, "LDA": 131.7}, "steepest_slope_as_a_field_there_and_back_MV_per_cm": {"r²SCAN+rVV10": [38.8, 38.8], "r²SCAN": [38.9, 38.9], "PBEsol": [35.3, 35.3], "LDA": [36.6, 36.5]}, "reversed_state's_energy_meV_per_formula_unit": {"r²SCAN+rVV10": 0.0, "r²SCAN": 0.0, "PBEsol": 0.0, "LDA": 0.0}, "r²SCAN+rVV10": {"anions'_mean_travel_against_the_cations_A": 1.168, "effective_charge_of_an_anion_over_that_travel_e": -2.89, "images": {"charge_switched_uC_per_cm2": [0.0, 8.1, 20.6, 38.1, 62.0, 92.8, 130.8, 168.7, 199.7, 223.7, 241.2, 253.5, 261.7], "energy_meV_per_formula_unit": [0.0, 22.1, 81.7, 167.5, 268.0, 361.3, 404.4, 361.7, 268.0, 167.4, 81.7, 22.0, 0.0], "largest_force_left_eV_per_A": 0.08}}, "top": {"r²SCAN+rVV10": {"a_A": 3.104, "c_A": 4.378, "c_over_a": 1.411, "mean_u": 0.5, "least_and_most_buckling_of_a_column_A": [0.0, 0.0], "volume_per_cation_site_A3": 18.26, "by_element": {"Al": {"coordination": 3.6, "bond_A": 1.821, "bader_charge_e": 2.53}, "N": {"coordination": 3.6, "bond_A": 1.824, "bader_charge_e": -2.53}, "O": {"coordination": 2.3, "bond_A": 1.772, "bader_charge_e": -1.75}}, "mean_stress_in_the_plane_GPa": -33.5}, "gap_eV": {"r²SCAN+rVV10": 4.3, "HSE06": 5.02}}}}, "lowest_free_path_found": {"search": "PET-MAD relaxed 10 paths, towards 1 reversed state. The one that was kept, by its r²SCAN+rVV10 top, began as the route by the layered hexagonal structure, taken by single columns. It has 22 high summits in PET-MAD, of which r²SCAN+rVV10 refined 1.", "barrier_meV_per_formula_unit": {"r²SCAN+rVV10": 84.1, "r²SCAN": 80.5, "PBEsol": 81.7, "LDA": 85.0, "HSE06": 81.0}, "r²SCAN+rVV10": {"barrier_eV_per_cell": 4.04, "barrier_over_the_lowest_uniform_one": 0.21, "columns_at_the_top": {"under a fifth of the way": 5, "on their way": 2, "over four fifths of the way": 17}}, "top": {"r²SCAN+rVV10": {"a_A": 3.104, "c_A": 5.034, "c_over_a": 1.622, "mean_u": 0.5621, "least_and_most_buckling_of_a_column_A": [-0.65, 0.64], "volume_per_cation_site_A3": 21.0, "by_element": {"Al": {"coordination": 3.9, "bond_A": 1.874, "bader_charge_e": 2.51}, "N": {"coordination": 3.9, "bond_A": 1.877, "bader_charge_e": -2.5}, "O": {"coordination": 3.0, "bond_A": 1.818, "bader_charge_e": -1.75}}, "mean_stress_in_the_plane_GPa": -1.6}, "gap_eV": {"r²SCAN+rVV10": 4.07, "HSE06": 4.82}}}, "changes": {"from": "AlN with O on 6.25% of the anion sites and compensating vacancies on 2.08% of the cation sites, stress-free", "the barrier to uniform reversal by the layered hexagonal structure, in meV per formula unit": {"r²SCAN+rVV10": 196.9, "r²SCAN": 193.5, "PBEsol": 189.0, "LDA": 197.0, "HSE06": 196.8, "methods_agree_on_the_sign": "yes"}, "the barrier on the lowest free path found, in meV per formula unit": {"r²SCAN+rVV10": 0.8, "r²SCAN": 0.5, "PBEsol": 0.9, "LDA": 1.0, "HSE06": 0.9, "methods_agree_on_the_sign": "too close to tell"}, "the polarisation that reverses by the layered hexagonal structure, in μC/cm²": {"r²SCAN+rVV10": 0.0, "r²SCAN": -0.1, "PBEsol": 0.0, "LDA": 0.0, "methods_agree_on_the_sign": "too close to tell"}}, "r²SCAN+rVV10_structure_at_the_top_by_the_layered_hexagonal_structure": {"cell_A": [[9.312, 0.0, 0.0], [0.0, 10.752, 0.0], [0.0, 0.0, 8.757]], "fractional_positions": {"Al": "0.0000 0.9999 0.9664; 0.1673 0.2496 0.9689; 0.0000 0.1661 0.2203; 0.1669 0.4168 0.2202; 0.0000 0.9999 0.4741; 0.1673 0.2496 0.4716; 0.0000 0.1673 0.7202; 0.1670 0.4169 0.7203; 0.0000 0.5003 0.9705; 0.1675 0.7505 0.9665; 0.0000 0.6677 0.2203; 0.1667 0.9169 0.2203; 0.0000 0.5003 0.4700; 0.1675 0.7505 0.4740; 0.0000 0.6673 0.7203; 0.1690 0.9178 0.7202; 0.3372 0.9978 0.9722; 0.5000 0.2486 0.9670; 0.3331 0.1662 0.2203; 0.5000 0.4162 0.2202; 0.3372 0.9978 0.4683; 0.5000 0.2487 0.4735; 0.3335 0.1638 0.7202; 0.5000 0.4153 0.7203; 0.3340 0.5006 0.9684; 0.5000 0.7542 0.9720; 0.3338 0.6667 0.2203; 0.5000 0.9167 0.2202; 0.3340 0.5006 0.4721; 0.5000 0.7542 0.4685; 0.3358 0.6681 0.7202; 0.6628 0.9978 0.9721; 0.8327 0.2496 0.9689; 0.6669 0.1662 0.2202; 0.8331 0.4168 0.2202; 0.6628 0.9978 0.4684; 0.8327 0.2496 0.4716; 0.6665 0.1638 0.7203; 0.8330 0.4169 0.7203; 0.6660 0.5006 0.9684; 0.8325 0.7505 0.9665; 0.6662 0.6667 0.2202; 0.8333 0.9169 0.2202; 0.6660 0.5006 0.4721; 0.8325 0.7505 0.4740; 0.6642 0.6681 0.7203; 0.8310 0.9178 0.7203", "N": "0.0000 0.9987 0.2203; 0.1673 0.2500 0.2203; 0.0000 0.1668 0.4693; 0.1671 0.4168 0.4703; 0.0000 0.0004 0.7203; 0.1671 0.2498 0.7203; 0.0000 0.1668 0.9711; 0.1671 0.4168 0.9702; 0.0000 0.5006 0.2203; 0.1676 0.7504 0.2203; 0.0000 0.6675 0.4703; 0.1681 0.9175 0.4765; 0.0000 0.5004 0.7203; 0.1677 0.7505 0.7203; 0.0000 0.6675 0.9702; 0.1681 0.9175 0.9640; 0.3302 0.0013 0.2203; 0.5000 0.2489 0.2203; 0.3334 0.1646 0.4763; 0.5000 0.4156 0.4699; 0.5000 0.2483 0.7202; 0.3334 0.1646 0.9642; 0.5000 0.4156 0.9706; 0.3334 0.5006 0.2203; 0.5000 0.7471 0.2203; 0.3351 0.6677 0.4765; 0.5000 0.9168 0.4506; 0.3341 0.5002 0.7203; 0.3351 0.6677 0.9640; 0.5000 0.9168 0.9900; 0.6698 0.0013 0.2202; 0.8327 0.2500 0.2203; 0.6666 0.1646 0.4763; 0.8329 0.4168 0.4703; 0.8329 0.2498 0.7203; 0.6666 0.1646 0.9642; 0.8329 0.4168 0.9702; 0.6666 0.5006 0.2202; 0.8324 0.7504 0.2203; 0.6649 0.6677 0.4765; 0.8319 0.9175 0.4766; 0.6659 0.5002 0.7203; 0.8323 0.7505 0.7203; 0.6649 0.6678 0.9640; 0.8319 0.9175 0.9639", "O": "0.3296 0.0015 0.7202; 0.5000 0.7466 0.7202; 0.6704 0.0015 0.7203"}}, "run_times": ["one route's r²SCAN+rVV10 relaxations and elastic bands in our DFT code, with starts and steps from PET-MAD (95 atoms): 447 s on 8 vCPUs (AMD EPYC 9755).", "a search for paths with PET-MAD, and its r²SCAN+rVV10 saddles in our DFT code, 2 runs (95 atoms): 2,070 to 4,985 s each on 16 vCPUs (Intel Xeon 6975P-C).", "r²SCAN+rVV10 single points in our DFT code, with a search for lower electronic states and Bader charges (95 atoms): 303 s on 8 vCPUs (AMD EPYC 9755).", "the phases, bands and saddle relaxed again in r²SCAN, in our DFT code, with steps from PET-MAD (95 atoms): 422 s on 8 vCPUs (AMD EPYC 9755).", "r²SCAN single points in our DFT code, with a search for lower electronic states (95 atoms): 58 s on 8 vCPUs (AMD EPYC 9755).", "the phases, bands and saddle relaxed again in PBEsol, in our DFT code, with steps from PET-MAD (95 atoms): 247 s on 8 vCPUs (AMD EPYC 9755).", "PBEsol single points in our DFT code, with a search for lower electronic states (95 atoms): 45 s on 8 vCPUs (AMD EPYC 9755).", "the phases, bands and saddle relaxed again in LDA, in our DFT code, with steps from PET-MAD (95 atoms): 297 s on 8 vCPUs (AMD EPYC 9755).", "LDA single points in our DFT code, with a search for lower electronic states (95 atoms): 30 s on 8 vCPUs (AMD EPYC 9755).", "HSE06 single points in our DFT code, with a search for lower electronic states (95 atoms): 20 s on one H100.", "r²SCAN+rVV10 single points in our DFT code, with a search for lower electronic states and Berry phases (95 atoms): 134 s on 8 vCPUs (AMD EPYC 9755).", "r²SCAN single points in our DFT code, with a search for lower electronic states and Berry phases (95 atoms): 108 s on 8 vCPUs (AMD EPYC 9755).", "PBEsol single points in our DFT code, with a search for lower electronic states and Berry phases (95 atoms): 86 s on 8 vCPUs (AMD EPYC 9755).", "LDA single points in our DFT code, with a search for lower electronic states and Berry phases (95 atoms): 80 s on 8 vCPUs (AMD EPYC 9755)."]}